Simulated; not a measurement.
{"formula": "Na2BiInTe4", "space_group": "P2/m", "property": "band gap", "method": {"name": "HSE06, without phonons or spin–orbit coupling, but for the values that name the coupling", "program": "dft", "known_error": "In our tests on 27 semiconductors to which it gave under 1 eV, HSE06 missed the measured gap by 0.2 eV on average."}, "notes": ["HSE06's band edges were sought on its k-mesh, at points where the ground state's bands lie at or near their edges, and where its own levels pointed to a narrower gap. So a place that symmetry doesn't fix is usually taken from those bands, and is only rough.", "The change that spin–orbit coupling makes to the gap is from HSE06 made self-consistent with it.", "In our tests on 16 gaps under 4 eV, HSE06 with the coupling was 0.2 eV narrower than measured on average, and it can be 1 eV narrower in an ionic crystal.", "Coordinates of k are in the reciprocal axes of the conventional cell."], "structure": {"cell": {"a": 7.561, "b": 4.365, "c": 7.93, "beta": 108.44}, "sites": [["Na", "1a", 0, 0, 0], ["Na", "1e", 0.5, 0.5, 0], ["Bi", "1f", 0, 0.5, 0.5], ["In", "1g", 0.5, 0, 0.5], ["Te", "2m", 0.2557, 0, 0.7363], ["Te", "2n", 0.2689, 0.5, 0.2722]], "relaxed_in": "r²SCAN+rVV10", "starting_structure": "a calculated one from the Alexandria database"}, "values": {"band_gap_eV": 0.55, "gap_type": "indirect", "valence_top_at": "near k = (0.49, 0.15, 0.01)", "conduction_bottom_at": "zone-boundary point k = (0.5, 0.5, −0.5)", "least_direct_gap_eV": 0.97, "least_direct_gap_at": "zone-boundary point k = (0.5, 0.5, −0.5)", "band_gap_with_spin_orbit_eV": 0.49, "least_direct_gap_with_spin_orbit_eV": 0.78}, "ground_state": {"method": "r²SCAN+rVV10", "program": "dft", "energy_above_hull_meV_per_atom": 22, "band_gap_eV": 0.31, "band_gap_with_spin_orbit_eV": 0.27, "magnetic_order": "none"}, "notes_on_the_results": {"notes": ["The coupling changes the ground state's gap by at most a third, and on average narrows its direct gaps by under a third of the least one, so the bands are taken not to be inverted by it."]}, "run_times": {"this_property": ["HSE06 single point with band energies, 3 runs (8 atoms): from 21 s (30 k-points, bands at 7 k-points) to 26 s (54 k-points, bands at 7 k-points) on 16 vCPUs (Intel Xeon), summing to 72 s.", "HSE06+SOC single point with band energies, 2 runs (8 atoms, 45 k-points): 94 s (bands at 3 k-points) and 2.2 min (bands at 7 k-points) on 32 vCPUs (Intel Xeon).", "Together these used 2.3 vCPU-hours."]}}